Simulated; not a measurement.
{"subject": "Si with V on 0.781% of the Si sites (3.9×10²⁰ cm⁻³)", "series": ["Dopants on 0.781% of the Si sites of Si (3.9×10²⁰ cm⁻³)", "V in Si"], "host": {"name": "Si", "space_group": "Fd-3m", "conventional_vectors_ang": {"a": [5.444, 0.0, 0.0], "b": [0.0, 5.444, 0.0], "c": [0.0, 0.0, 5.444]}, "about": "Its lattice was relaxed beforehand in our DFT code, with r²SCAN.", "conduction_edge_at": "0.83 of the way from Γ to X", "valence_edge_at": "Γ"}, "cell": {"about": "One neutral dopant in a periodic cell with the undoped lattice, so the dopants form an ordered array, all of them substitutional, with no pairs, clusters or compensating defects. It doesn't show whether so much can be dissolved, or how much of it would be active in a real sample. In particular, one neutral dopant can't form a negative DX centre by taking another's electron.", "formula": "Si127V", "nearest_dopants_apart_ang": 15.4, "vectors_ang": [[0.0, 10.889, 10.889], [10.889, 0.0, 10.889], [10.889, 10.889, 0.0]]}, "structure": {"method": "r²SCAN in VASP 6.6.1 (our patched build), on a k-mesh of 3×3×3, through Γ, with our own optimiser. PBEsol first relaxed 6 starts with no symmetry in a cell of 64 atoms: the dopant on its site, with its neighbours moved out or in, with a bond broken in either of two ways, and shaken. r²SCAN then relaxed the lowest few there, each with the symmetry that it nearly had, and the best once more with no symmetry and a bond stretched. The lowest, and up to three others that might be lower at this concentration, were then relaxed in this cell. A form with less symmetry is taken only if it's lower by about 0.03 eV. In r²SCAN, a dopant whose valence differs from the replaced atom's began with a moment, and unless one is given lost it, or was lower without it. A hybrid's own relaxation, which wasn't run, might trap a carrier that this leaves free.", "site": "Si site, beside 4 Si", "point_group": "-43m", "keeps_the_site's_symmetry": true, "dopant's_move_ang": 0.0, "bonds_ang": ["Si 2.446", "Si 2.446", "Si 2.446", "Si 2.446"], "moment_bohr_magnetons": 2.73, "the_replaced_atom's_bonds_ang": ["Si 2.357", "Si 2.357", "Si 2.357", "Si 2.357"], "atoms_near_the_dopant_ang": ["V 0.000 0.000 0.000", "Si -1.412 1.412 1.412", "Si 1.412 -1.412 1.412", "Si -1.412 -1.412 -1.412", "Si 1.412 1.412 -1.412", "Si 2.733 2.732 -0.004", "Si -2.733 -2.732 -0.004", "Si 2.732 -0.004 2.732", "Si 0.004 -2.732 2.732", "Si -2.733 -0.004 -2.732", "Si 0.004 2.732 -2.732", "Si -0.004 2.732 2.732", "Si -2.732 0.004 2.732", "Si -2.733 2.732 0.004", "Si -0.004 -2.732 -2.732", "Si 2.732 0.004 -2.732", "Si 2.732 -2.732 0.004"]}, "lattice_strain": {"method": "r²SCAN in VASP 6.6.1 (our patched build): the doped cell's stress, less the undoped cell's and corrected for the plane waves' cutoff and the forces left on its atoms, over the host's stiffness. This is the strain that would free the cell, to first order, averaged over the dopant's orientations. It includes the free carriers' own effect. The bands below are at the undoped lattice, and the gap's further change is the undoped host's under this strain, in r²SCAN.", "known_error": "Against measured lattices, for 17 dopants in Si, Ge, diamond, GaAs, GaSb and two oxides, the median error in the strain over the dopants' density was 0.25 Å³, or 9%, with every sign right, which passed our check. In those oxides, Nb's in SrTiO₃ was 1% too large, and Sn's in In₂O₃ 37% too small. It has no layered host.", "mean_linear_strain_percent": 0.082, "linear_strain_over_the_dopants'_density_ang3": 2.11, "gap's_further_change_eV": 0.004}, "bands": {"method": "Each method is a self-consistent run in VASP 6.6.1 (our patched build) on the structure above, with a Gaussian smearing of 0.08 eV and no spin–orbit coupling. Our own script unfolds its orbitals by projecting them on the host's Bloch states. A doped cell's band edge is where most of the weight of the host's edge state has gone, so the dopant's own states may lie in the gap beyond it. Where the dopant splits degenerate states, an edge or valley is the mean of those that fold onto one k-point of the cell. Changes are from the same cell with no dopant, and an edge's own shift is against the mean potential at the cores of the host's atoms beyond the dopant's neighbours. A share on an atom is that of the weight within all the atoms' spheres. Carriers count as free where over half of their orbital (or 35%, if that gives a whole number of them) lies on the host's few states nearest the edge, or nearly all on its nearest dozen, and the edge itself holds some. Two filled orbitals that share one such state evenly count as one. The plane waves reach 330 eV, with the PAW files Si_GW and V_sv. Levels are from the doped cell's valence edge, and their ranges are over the k-points that were run. The dopant's own are the states with over a quarter of their weight on it, within the energies that were looked at. For these levels, an edge that isn't well defined is taken as the undoped cell's, aligned by the potential at the cores, or, in a cell with no free carriers or partly filled band, as its lowest empty level, if that is higher.", "known_error": "Which of a dopant's carriers are bound, and its own levels, weren't checked against measurements, and one dopant in a cell can't be a mixture of charge states. Mo on 6.25% of In₂O₃'s In sites has no free electrons here in HSE06, though measured Mo-doped films have 2 to 5×10²⁰ cm⁻³. In our tests on F in ZnO and Al in Si, a cutoff of 620 eV with finer grids moved the meta-GGAs' change of gap, Fermi level and mass by at most 1%. For Al in 54 atoms of Si, a finer k-mesh moved HSE06's by 3%, 1% and under 1%. The array's shape matters. For 147 dopants in two shapes of cell, scaled to one concentration, r²SCAN's change of gap differed by a median of 0.012 eV (28% of it), and for one in ten by over 0.04 eV, or more than its own size. ", "r²SCAN, a meta-GGA": {"k_mesh": "5×5×5, through Γ", "spin": "It was started with a moment, and the array's moments are all parallel. An edge's level is the two spins' mean.", "outcome": "The dopant mixes so strongly with the host's valence band that its holes are neither clearly free nor clearly bound, so they are given no number, Fermi level or mass.", "moment_bohr_magnetons": {"cell": 2.64, "in_the_dopant's_sphere": 2.06, "in_its_neighbours'": -0.08}, "undoped_gap_eV": 0.779, "gap_change_eV": 0.048, "conduction_edge": {"shift_eV": 0.037, "weight_kept_percent": 91, "on_the_dopant_percent": 4.4, "minority_spin_over_majority_eV": -0.015}, "valence_edge": {"shift_eV": -0.011, "weight_kept_percent": 87, "on_the_dopant_percent": 9.2, "split_in_the_minority_spin_between": [{"shift_eV": -0.354, "weight_percent": 10}, {"shift_eV": 0.034, "weight_percent": 87}], "minority_spin_over_majority_eV": 0.09}, "dopant's_own_levels": [{"shell": "d", "lies": "in the valence band", "spin": "majority", "mean_eV": -0.31, "range_eV": [-1.1, -0.11], "filled_percent": 98, "on_the_dopant_percent": 64}, {"shell": "d", "lies": "in the conduction band", "spin": "majority", "mean_eV": 1.41, "range_eV": [1.09, 1.77], "filled_percent": 0, "on_the_dopant_percent": 39}, {"shell": "d", "lies": "in the conduction band", "spin": "minority", "mean_eV": 2.17, "range_eV": [1.6, 2.76], "filled_percent": 0, "on_the_dopant_percent": 33}], "energies_looked_at_eV": [-1.3, 2.7]}, "TASK, a meta-GGA made for band gaps": {"k_mesh": "5×5×5, through Γ", "spin": "It was started with a moment, and the array's moments are all parallel. An edge's level is the two spins' mean.", "outcome": "The dopant mixes so strongly with the host's valence band that its holes are neither clearly free nor clearly bound, so they are given no number, Fermi level or mass.", "moment_bohr_magnetons": {"cell": 2.91, "in_the_dopant's_sphere": 2.41, "in_its_neighbours'": -0.16}, "undoped_gap_eV": 1.024, "conduction_edge": {"shift_eV": 0.036, "weight_kept_percent": 88, "on_the_dopant_percent": 6.4, "minority_spin_over_majority_eV": 0.0}, "valence_edge": {"note": "It isn't well defined, since the dopant spreads its weight over levels that lie well apart.", "split_in_the_minority_spin_between": [{"shift_eV": -0.358, "weight_percent": 15}, {"shift_eV": 0.079, "weight_percent": 82}]}, "dopant's_own_levels": [{"shell": "d", "lies": "in the valence band", "spin": "majority", "mean_eV": -0.32, "range_eV": [-0.47, -0.18], "filled_percent": 100, "on_the_dopant_percent": 72}, {"shell": "d", "lies": "in the conduction band", "spin": "majority", "mean_eV": 1.4, "range_eV": [1.13, 1.7], "filled_percent": 0, "on_the_dopant_percent": 48}], "energies_looked_at_eV": [-1.2, 2.9]}, "LAK, a meta-GGA made for gaps and bonding": {"k_mesh": "5×5×5, through Γ", "spin": "It was started with a moment, and the array's moments are all parallel. An edge's level is the two spins' mean.", "outcome": "The dopant mixes so strongly with the host's valence band that its holes are neither clearly free nor clearly bound, so they are given no number, Fermi level or mass.", "moment_bohr_magnetons": {"cell": 2.85, "in_the_dopant's_sphere": 2.13, "in_its_neighbours'": -0.06}, "undoped_gap_eV": 1.136, "conduction_edge": {"shift_eV": 0.03, "weight_kept_percent": 91, "on_the_dopant_percent": 5.3, "minority_spin_over_majority_eV": -0.009}, "valence_edge": {"note": "It isn't well defined, since the dopant spreads its weight over levels that lie well apart.", "split_in_the_minority_spin_between": [{"shift_eV": -0.309, "weight_percent": 15}, {"shift_eV": 0.058, "weight_percent": 82}]}, "valence_band_at_the_level_that_one_hole_for_each_dopant_would_reach": {"slope_over_the_undoped_band's": 0.64, "at_each_pair_of_k_points": [0.58, 0.62, 0.66, 0.66], "with_only_the_seven_nearest_put_down_to_the_array": 0.64, "with_the_array's_own_slowing": 0.59, "weight_kept_percent": 63, "on_the_dopant_percent": 23.0, "mostly_in_its_shell": "d", "on_the_replaced_atom_when_undoped_percent": 0.8}, "dopant's_own_levels": [{"shell": "d", "lies": "in the valence band", "spin": "majority", "mean_eV": -0.39, "range_eV": [-1.08, -0.18], "filled_percent": 100, "on_the_dopant_percent": 60}, {"shell": "d", "lies": "in the valence band", "spin": "minority", "mean_eV": -0.14, "range_eV": [-0.52, -0.07], "filled_percent": 78, "on_the_dopant_percent": 27}, {"shell": "d", "lies": "in the conduction band", "spin": "majority", "mean_eV": 1.63, "range_eV": [1.35, 2.07], "filled_percent": 0, "on_the_dopant_percent": 42}, {"shell": "d", "lies": "in the conduction band", "spin": "minority", "mean_eV": 2.39, "range_eV": [1.91, 3.06], "filled_percent": 0, "on_the_dopant_percent": 32}], "energies_looked_at_eV": [-1.2, 3.0]}, "no_result": {"HSE06": "It wasn't run in this cell."}}, "run_times": ["PBEsol relaxation of a doped cell in VASP, 6 runs (64 atoms): 353 to 816 s each on 8 vCPUs (AMD EPYC, Intel Xeon).", "r²SCAN relaxation of a doped cell in VASP, 2 runs (64 atoms): 775 to 1,063 s each on 16 vCPUs (AMD EPYC).", "r²SCAN relaxation of a doped cell in VASP, 2 runs (64 to 128 atoms): 1,889 to 2,231 s each on 32 vCPUs (AMD EPYC, Intel Xeon).", "r²SCAN stress of the doped cell in VASP (128 atoms): 8,510 s on 32 vCPUs (AMD EPYC).", "r²SCAN stress of the undoped cell in VASP (128 atoms): 2,045 s on 32 vCPUs (AMD EPYC).", "r²SCAN bands of the doped cell in VASP (128 atoms): 4,907 s on 32 vCPUs (AMD EPYC).", "r²SCAN bands of the undoped cell in VASP (128 atoms): 1,024 s on 32 vCPUs (AMD EPYC).", "r²SCAN bands of the undoped cell with carriers in a uniform background in VASP (128 atoms): 1,368 s on 32 vCPUs (AMD EPYC).", "TASK bands of the doped cell in VASP (128 atoms): 4,807 s on 32 vCPUs (Intel Xeon).", "TASK bands of the undoped cell in VASP (128 atoms): 1,072 s on 32 vCPUs (Intel Xeon).", "TASK bands of the undoped cell with carriers in a uniform background in VASP (128 atoms): 1,362 s on 32 vCPUs (Intel Xeon).", "LAK bands of the doped cell in VASP (128 atoms): 17,780 s on 32 vCPUs (AMD EPYC).", "LAK bands of the undoped cell in VASP (128 atoms): 982 s on 32 vCPUs (AMD EPYC).", "LAK bands of the undoped cell with carriers in a uniform background in VASP (128 atoms): 1,482 s on 32 vCPUs (AMD EPYC)."]}